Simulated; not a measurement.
{"formula": "V3PdC", "space_group": "C2/m", "property": "plasma frequency and Fermi velocity", "method": {"name": "r²SCAN", "program": "The DFT code and BoltzTraP2 26.3.1", "known_error": "In our tests on 28 metals, its plasma frequencies missed the measured ones by 13% in the median and were mostly too high, most of all in the magnets Fe and FeSn, at 1.7 and 2.6 times the measured."}, "notes": ["BoltzTraP2 interpolated the bands from 650 irreducible k-points. The sums over the Fermi surface are at 300 K, without spin–orbit coupling. The plasma frequency is Drude's, unscreened. All electrons are taken to have one mean free path λ, which isn't calculated. Correlations that make electrons heavier are left out.", "These are the figures of the magnetic order that is given, and can change much with that order.", "The remaining notes are on the crystal's structure and ground state.", "r²SCAN can give a metal moments that are too large, or that the real one lacks, and can choose the wrong order."], "values": {"plasma_frequency_eV": 2.02, "rms_fermi_velocity_1e5_m_per_s": 1.58, "resistivity_times_mean_free_path_1e-16_ohm_m2": 20.8, "lowest_plasma_frequency_eV": 1.63, "highest_plasma_frequency_eV": 2.47, "resistivity_times_mean_free_path_along_best_axis_1e-16_ohm_m2": 15.3, "resistivity_times_mean_free_path_along_worst_axis_1e-16_ohm_m2": 30.8}, "structure": {"cell": {"a": 8.937, "b": 3.982, "c": 7.806, "beta": 117.48}, "sites": [["V", "4i", 0.1296, 0, 0.1904], ["V", "4i", 0.1359, 0, 0.6754], ["V", "4i", 0.3671, 0, 0.0616], ["Pd", "4i", 0.3765, 0, 0.5622], ["C", "4i", 0.1166, 0, 0.9222]], "relaxed_in": "r²SCAN", "starting_structure": "a calculated one from the Alexandria database"}, "ground_state": {"method": "r²SCAN", "program": "dft", "energy_above_hull_meV_per_atom": 108, "magnetic_order": "antiferromagnetic"}, "notes_on_the_results": {"notes": ["The plasma frequency is 2.47 eV along b, 1.87 at 18° from the normal to the ab plane and 1.63 at 18° from a, with a root mean square of 2.02. On their own k-mesh, these sums have 0.78 states per eV and atom at the Fermi level.", "The resistivity times λ is 15.3 × 10⁻¹⁶ Ω m² along b, 21.5 at 10° from [101] and 30.8 along [10−1], with a harmonic mean of 20.8."]}, "run_times": {"this_property": ["r²SCAN single point with band energies, 6 runs (20 atoms, 400 k-points, spin-polarised): from 44 s (bands at 250 k-points) to 2.9 min (bands at 325 k-points) on 16 vCPUs, summing to 8.5 min.", "BoltzTraP2, band interpolation and Boltzmann transport, 3 runs (20 atoms, 24 bands): from 6 s (91 irreducible k-points) to 8 s (650 irreducible k-points) on 4 vCPUs (AMD EPYC), summing to 21 s.", "Together these used 2.3 vCPU-hours."]}}